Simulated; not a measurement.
{"film": "amorphous In–Ga–Zn oxide (In:Ga:Zn = 1:3:2)", "defect": "one added H", "series": "Added H atoms in amorphous In–Ga–Zn oxide (In:Ga:Zn = 1:3:2), from site to site", "method": "Plane-wave PAW DFT in our DFT code, at the one k-point (¼, ¼, ¼) and at the film's own fixed lattice. r²SCAN found the structures, with the middle of a smooth cutoff at 330 eV in the searches and then at 540 eV. HSE06, DD-PBE0 and HISS are single points at those structures, at 510 eV. DD-PBE0 has 1/ε∞ = 0.294 of exact exchange, by the film's calculated ε∞, and HISS is a double range-separated hybrid. An even number of electrons was relaxed without spin, and then tested for a lower magnetic state in r²SCAN, but in the hybrids only at saddles with a narrow gap. \"HSE06, relaxed\" is no single point, but has each structure converged again in HSE06. At each charge DFT relaxed starting structures about the site, and for a full shell that stayed there a learned potential proposed more. The lowest form at the site was taken, which needn't be the lowest in the cell. Where hops were searched, it then settled, step by step, into any lower minimum that it reaches with its electrons kept, either over less than 0.2 eV or, if that minimum is no hop away, by a way no higher than its lowest hop. Values are for the settled form unless they say otherwise. H was searched throughout one sphere, of radius 3.5 Å about an O, so its forms lie at different places. At +1 it's a hydroxyl. At −1 it was searched as H⁻ on metal, and separately as a hydroxyl beside two electrons that metals trap within 4.2 Å of the H, and a level takes the lower of those in each method unless it says otherwise. That second search mostly began by drawing two metals together as the O between them made way. It had no learned potential, hops or settling, so how fast its form arises is unknown, and charge 0 wasn't started from it. A formation energy has the Fermi level at the conduction edge, counts O from ½O₂ and H from ½H₂ at rest, and has Kumagai and Oba's correction for a charge's images. A level (q/q′) is the Fermi level at which those charges tie. Levels are counted from the same method's conduction edge in the perfect cell, with its atoms at rest, so a negative one is in the gap and a positive one in the band. That edge is at Γ, from a 2×2×2 mesh. Electrons that spread over more than a quarter of the atoms are the band's, and give no value. Atoms' shares and charges, lengths and harmonic wavenumbers are r²SCAN's. A free energy adds the ideal gas and three modes for each atom that comes or goes, and no other change in the film's vibrations or edges. To see whether the glass itself had relaxed, each full shell's form was undone, with any missing O put back in the best of up to 25 holes. A form one hop away wasn't, and may include such a gain. It's the end of one of the lowest few hops, and others may end lower. In, Ga and Zn count as bonded to O within 2.65, 2.35 and 2.5 Å, and to H within 2.45, 2.2 and 2.25. A bond to O is broken or made if it passes that by 0.15 Å on both sides. Coordinates are in Å from the O, the vacant site, the H or the middle of two H.", "film's_making": "The film is modelled by 8 cubic, periodic and stoichiometric cells of 168 atoms, with no surface and no hydrogen of their own. A learned potential cooled each from a melt, at 10 K/ps from 1,900 to 700 K, at no pressure. r²SCAN relaxed the cells to zero pressure, though a cube keeps a shear stress of about 1 GPa, and aged them: it put a vacancy (neutral, and +2) or a proton at each O, or a hydride beside each metal atom, relaxed, undid that and relaxed again, and kept any form that was over 0.04 eV lower with no O–O or metal–metal bond. A wider search can still find lower ones. A sputtered or ALD film isn't made so, and its structure may differ.", "known_errors": "At 34 sites r²SCAN's search was repeated with twice the effort and another seed. Of their 60 forms, 49 kept their energy within 0.05 eV. Seven came out lower, by up to 0.4 eV (about 30% of r²SCAN's gap), and four higher, by up to 0.75. Forms in five compositions were relaxed again in cells eight times as large, in r²SCAN at the lower cutoff and with no new search. Some bare vacancies then gave their electrons to the band, and fell by 0.4 to 1.5 eV (30% of r²SCAN's gap or more), so the small cell can hold forms that a film wouldn't. They were all three neutral ones whose filled level lay within 0.3 eV of the conduction edge, three of 13 from there to 0.7, and seven of nine at +1 within 0.6, but none of 13 deeper forms. With electrons kept at the defect, 39 levels moved by 0.05 eV (root mean square; 4% of that gap), and 81 formation energies by 0.06, but 20 others, in which more than five atoms move over 0.5 Å, by 0.18 (15%). At the same structures, 16 r²SCAN levels differed in VASP by 0.04 eV, and 40 formation energies by 0.07 (root mean squares; 3 and 5% of the gap). From each method's conduction edge, 29 levels lay on average 0.57 eV higher in r²SCAN than in the RPA with G₀W₀'s edge, and 0.40 higher in HSE06 (19 and 14% of G₀W₀'s gap). DD-PBE0's and HISS's differed from the RPA's by 2 and 5% of it (root mean squares), though their gaps are 17% wider. Those tests were made before the hydroxyl was searched at −1. With about twice the starts its energy stayed within 0.05 eV at 17 of 24 sites, fell at six, by up to 0.3 eV (about 25% of r²SCAN's gap), and rose at one, by 0.4. A site then also starts from the whole cell's other minima, which lowered about one in eight, by a median of 0.3 eV and up to 1.2. Others may be missed by as much. In cells eight times as large, 20 forms with two electrons trapped beside one H were relaxed again too. Five of the nine whose filled level lay over r²SCAN's conduction edge or within 0.3 eV of it gave them to the band, but none of 11 deeper ones. With their electrons kept, their levels moved by 0.05 eV (root mean square; 3% of r²SCAN's gap). With the hydroxyl, 13 r²SCAN levels differed in VASP by 0.02 eV (2% of the gap), and 11 lay on average 0.57 eV over the RPA's, HSE06's 0.36 over, DD-PBE0's 0.04 under and HISS's 0.06 over (19, 12, 1 and 2% of G₀W₀'s gap). The correction for images puts its whole charge at the H, which by a model of two point charges lowers its level by about 0.02 eV.", "lab_check": "We found no measured thermodynamic level or formation energy of this defect in an amorphous film, so those and their trends with composition are unchecked. r²SCAN and HSE06 make H a shallow donor in crystalline ZnO, In₂O₃ and β-Ga₂O₃, as H or muonium is observed to be, while DD-PBE0 and HISS put its (+1/−1) level 0.3 eV under β-Ga₂O₃'s conduction edge. In dense amorphous InGaZnO₄ each method makes the lowest H⁺ stabler than the lowest H⁻ up to the conduction edge, in all eight cells, and in HSE06 no neutral atom was stable at any of 58 sites, as measured carriers and muons imply. A hydroxyl beside two trapped electrons, which was searched after that check, is stabler than the cell's lowest H⁺ at the edge in one of them in DD-PBE0 and HISS, and in none in r²SCAN or HSE06. With no bar set, H⁻'s filled level there (at the 50 or so sites where it stood out from the valence band) was on average 27% shallower in HSE06 than a measured state that grows with H but may be OH's, and 3 to 6% deeper in HISS and DD-PBE0. Five of hydrogen's harmonic wavenumbers in crystalline ZnO and In₂O₃ were 5.3% from measured ones in r²SCAN (root mean square, with the stretches' anharmonicity taken out), which just misses our bar of 5%. HSE06's gap of amorphous InGaZnO₄ is 21% under measured ones, and DD-PBE0's and HISS's are 8 to 9% over.", "cell": {"atoms": "In12 Ga36 Zn24 O96", "side_Å": 12.81, "film's_density_g/cm³": 5.48}, "site": "cell 2, site 85, an O that was chosen at random, apart from its cell's others", "cell's_gap_eV": {"r²SCAN": 1.63, "HSE06": 2.78, "DD-PBE0": 3.92, "HISS": 3.7, "HSE06, relaxed": 2.83}, "calculated_static_permittivity_in_the_correction": 11.3, "charges": [{"charge": "+1", "starting_structures": "59, of which 9 went to another place or bonding", "hydrogen_is": "a hydroxyl", "hydrogen": [{"nearest_O_Å": 0.967, "next_O_Å": 2.35, "between_those_O_Å": 2.9, "nearest_O's_metals": "Zn at 2.03 Å (5 O), In at 2.11 Å (6 O), Zn at 2.23 Å (6 O)", "Bader_charge_e": 0.56}], "from_the_chosen_site_Å": 2.96, "film's_change": {"furthest_move": "Zn by 0.64 Å", "move_over_0.5_Å": "1 Zn", "bonds_broken": "1 Zn–O"}, "atoms_within_3.5_Å_xyz": "H 0.00 0.00 0.00; O 0.27 -0.55 -0.75; O -0.56 2.22 -0.52; O 0.04 -1.23 2.02; Zn -1.77 -0.67 1.49; In 0.23 0.97 -2.21; Zn 1.07 -2.21 0.11; Zn 1.75 -0.15 2.01; O 1.83 1.61 1.21; Zn -1.48 -1.58 -1.66; O -2.74 -0.93 -0.24; Ga 0.55 2.85 0.77; O -2.16 1.12 1.89; O -1.94 0.47 -2.46; O -0.72 -3.09 -0.47; O 2.59 -1.65 1.15; O 2.39 1.80 -1.58", "H's_wavenumbers_cm⁻¹": [3715, 918, 605], "formation_energy_eV": {"r²SCAN": -0.53, "HSE06": -0.3, "DD-PBE0": 0.17, "HISS": 0.04, "HSE06, relaxed": -0.27}, "of_which_the_images'_correction_in_r²SCAN_eV": 0.14}, {"charge": "0", "searched_without": "any start from the hydroxyl beside trapped electrons, which with one electron may be a form too, and the lowest", "starting_structures": "2, of which 1 trapped their charge elsewhere in the film and 1 gave electrons to the conduction band", "no_form": "r²SCAN found none here, and the hybrids weren't tried."}, {"charge": "−1", "searched_as": "H⁻ on metal", "starting_structures": "45, of which 16 went to another place or bonding and 8 gave electrons to the conduction band", "hydrogen_is": "H on metal", "hydrogen": [{"nearest_O_Å": 2.538, "its_metals": "Ga at 1.57 Å (3 O)", "Bader_charge_e": -0.44}], "from_the_chosen_site_Å": 2.89, "film's_change": {"furthest_move": "O by 2.15 Å", "move_over_0.5_Å": "5 O, 1 Zn and 1 Ga", "bonds_broken": "1 In–O, 2 Ga–O and 3 Zn–O", "bonds_made": "5 Ga–O and 3 Zn–O"}, "atoms_within_3.5_Å_xyz": "H 0.00 0.00 0.00; Ga -1.04 -0.53 1.05; Ga 0.87 -1.62 -1.53; Zn -1.53 0.18 -1.86; O 2.30 -0.71 -0.79; O -2.72 -0.15 0.33; Ga 2.59 -0.03 0.94; O -0.01 1.35 -2.44; O -0.95 -1.57 -2.16; O -0.70 -0.08 2.83; Zn 1.50 2.10 -1.36; O -1.07 -2.34 1.43; O 1.87 -1.69 1.78; O 2.65 1.76 0.21; O -2.03 2.48 0.70; O 2.03 0.87 2.65", "H's_wavenumbers_cm⁻¹": [1873, 702, 605], "formation_energy_eV": {"r²SCAN": 0.97, "HSE06": 0.95, "DD-PBE0": 0.52, "HISS": 0.87, "HSE06, relaxed": 0.93}, "of_which_the_images'_correction_in_r²SCAN_eV": 0.07}, {"charge": "−1", "searched_as": "a hydroxyl beside two trapped electrons", "starting_structures": "87, of which 33 gave electrons to the conduction band, 27 went to another place or bonding and 3 trapped their charge elsewhere in the film. The structure given was relaxed from a minimum of another search in this cell", "hydrogen_is": "a hydroxyl", "hydrogen": [{"nearest_O_Å": 0.969, "next_O_Å": 2.31, "between_those_O_Å": 3.11, "nearest_O's_metals": "Zn at 2.01 Å (4 O), In at 2.18 Å (6 O), Zn at 2.21 Å (6 O)", "Bader_charge_e": 0.55}], "trapped_electrons": {"of_the_highest_filled_level": "Ga with 3 O has 19% (and gains 0.63 e), Ga with 3 O has 18% (and gains 0.59 e)", "closest_of_those_metals": "Ga–Ga at 2.46 Å, against 3.15 in the perfect film"}, "from_the_chosen_site_Å": 2.78, "film's_change": {"furthest_move": "O by 4.10 Å", "move_over_0.5_Å": "5 O, 3 Zn and 3 Ga", "bonds_broken": "1 In–O, 5 Ga–O and 7 Zn–O", "bonds_made": "1 In–O, 7 Ga–O and 6 Zn–O"}, "atoms_within_3.5_Å_xyz": "H 0.00 0.00 0.00; O 0.29 -0.42 -0.83; Zn -1.73 -0.28 1.45; O 0.06 -0.42 2.27; Zn 1.39 -1.93 -0.10; In 0.28 1.30 -2.18; Zn 1.83 0.33 1.86; Zn -1.49 -1.22 -1.87; O -2.62 -0.65 -0.33; O -0.42 2.66 -0.66; O 1.91 2.11 1.07; O -2.09 1.55 1.59; O 2.74 -1.09 0.96; O -1.90 0.81 -2.49; O 0.43 -2.95 1.27; Ga 0.47 3.30 0.86", "H's_wavenumbers_cm⁻¹": [3664, 860, 686], "trapped_electrons'_Kohn–Sham_level_eV": {"r²SCAN": -1.06, "HSE06": -1.81, "DD-PBE0": -2.85, "HISS": -2.48, "HSE06, relaxed": -1.82}, "formation_energy_eV": {"r²SCAN": 1.09, "HSE06": 0.94, "DD-PBE0": 0.52, "HISS": 0.83, "HSE06, relaxed": 0.91}, "of_which_the_images'_correction_in_r²SCAN_eV": 0.05, "relaxed_at_+1,_in_r²SCAN_at_the_lower_cutoff": {"over_the_form_given_at_+1_eV": 1.08, "film's_furthest_atom_from_its_first_place_Å": 4.15}}], "level_(+1/−1)_from_the_conduction_edge_eV": {"r²SCAN": 0.75, "HSE06": 0.62, "DD-PBE0": 0.18, "HISS": 0.4, "HSE06, relaxed": 0.59}, "that_level_with_each_form_at_−1_eV": {"searched as H⁻ on metal": {"r²SCAN": 0.75, "HSE06": 0.62, "DD-PBE0": 0.18, "HISS": 0.42, "HSE06, relaxed": 0.6}, "searched as a hydroxyl beside two trapped electrons": {"r²SCAN": 0.81, "HSE06": 0.62, "DD-PBE0": 0.18, "HISS": 0.4, "HSE06, relaxed": 0.59}}, "stable_charge_at_the_conduction_edge,_before_any_hop": {"r²SCAN": "+1", "HSE06": "+1", "DD-PBE0": "+1", "HISS": "+1", "HSE06, relaxed": "+1"}, "those_methods_agree_on_it": true, "notes": ["In the first form at −1, the film doesn't go back once the defect is undone, but in r²SCAN stays 1.97 eV over where it began.", "In the second form at −1, the film doesn't go back once the defect is undone, but in r²SCAN stays 0.84 eV over where it began."], "note_on_the_runs": "A run of rough relaxations has up to four, with the time of all and the steps of the longest.", "run_times": ["rough r²SCAN relaxations of a search, in our DFT code, 33 runs (168 to 169 atoms): 31 to 1,036 s each on 8 vCPUs (AMD EPYC, Intel Xeon).", "relaxations with a learned potential, and not DFT, 2 runs (169 atoms): 4 to 6 s each on one shared H100.", "r²SCAN relaxation and single point, in our DFT code, 6 runs (168 to 169 atoms): 169 to 276 s each on 8 vCPUs (AMD EPYC, Intel Xeon).", "single points in HSE06, DD-PBE0, HISS, with the search for lower states, in our DFT code, 3 runs (168 to 169 atoms): 40 to 47 s each on one H200.", "HSE06 relaxation and single point, in our DFT code, 2 runs (169 atoms): 21 to 25 s each on one H200.", "r²SCAN force constants by finite differences, in our DFT code, 3 runs (169 atoms): 231 to 361 s each on 8 vCPUs (AMD EPYC).", "the molecule H₂ in each method, in our DFT code (2 atoms): 68 s on one H200.", "rough r²SCAN relaxations of a search, in our DFT code, 25 runs (168 to 169 atoms): 134 to 2,212 s each on 4 vCPUs (AMD EPYC, Intel Xeon).", "single points in HSE06, DD-PBE0, HISS, with the search for lower states, in our DFT code (169 atoms): 84 s on one H100.", "HSE06 relaxation and single point, in our DFT code, 2 runs (168 to 169 atoms): 20 to 29 s each on one H100.", "single points in r²SCAN, HSE06, DD-PBE0, HISS, with the search for lower states, in our DFT code (168 atoms): 127 s on one H200.", "single points in HSE06, with the search for lower states, in our DFT code (168 atoms): 43 s on one H200."]}